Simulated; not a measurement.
{"formula": "GaTe", "space_group": "R-3m", "property": "Seebeck coefficient against doping and temperature", "of": {"carriers": "holes"}, "method": {"name": "Boltzmann equation at a constant relaxation time, on HSE06's bands with spin–orbit coupling, as our own script fitted them to its levels and r²SCAN's", "program": "The DFT code and BoltzTraP2 26.3.1", "known_error": "In our tests on 16 doped crystals with gaps under 1 eV in r²SCAN, it missed 66 measured coefficients by 20 μV/K in the median, and nine in ten by under 70. Our checks add no k-points between the lines that a note describes, so a value can occasionally be off by several times what they show, above all where many bands cross near an edge, as in a supercell."}, "notes": ["Each mass is that of one parabolic band with as many holes and the same conductivity or Seebeck coefficient. Those are of the holes alone, and count the undoped crystal's own among them.", "The values without an axis are for grains of all orientations side by side.", "While one sign of carrier conducts, the coefficient depends on how the relaxation time changes with energy, and not on its length. The second set of values has scattering in proportion to the density of states, which in doped crystals missed measurements by more, nearly always falling short, and sometimes had the wrong sign.", "The highest power factor is sought among the dopings of 10¹⁷ to 10²¹ per cm³ that give the coefficient the carriers' own sign, and leave the Fermi level within 0.5 eV of the gap.", "Doping only moves the Fermi level in the static crystal's bands, which is crude at 10²¹ per cm³. Phonon drag and polarons are left out, and whether the crystal can be so doped or so heated isn't calculated."], "caution": "Some of these results are doubtful; see the notes after them.", "structure": {"cell": {"a": 4.083, "c": 25.264}, "sites": [["Ga", "6c", 0, 0, 0.0478], ["Te", "6c", 0, 0, 0.2361]], "relaxed_in": "r²SCAN+rVV10", "starting_structure": "a guess, made by putting other elements into another crystal's structure, and relaxing or resizing it with learned potentials"}, "values": {"net_doping_per_cm3": [1e+18, 1e+19, 1e+20, 1e+21], "seebeck_coefficient_microvolt_per_K": {"300 K": [338, 160, 50, null], "600 K": [438, 248, 97, null], "900 K": [309, 302, 136, null]}, "seebeck_coefficient_with_scattering_by_density_of_states_microvolt_per_K": {"300 K": [279, 108, 22, null], "600 K": [374, 186, 50, null], "900 K": [335, 237, 79, null]}, "seebeck_coefficient_by_axis_microvolt_per_K": {"a": {"300 K": [339, 162, 56, null], "600 K": [444, 256, 107, null], "900 K": [162, 312, 150, null]}, "c": {"300 K": [338, 159, 47, null], "600 K": [435, 245, 92, null], "900 K": [395, 298, 129, null]}}, "conductivity_over_relaxation_time_1e18_per_ohm_m_s": {"300 K": [0.12, 1.1, 8.4, null], "600 K": [0.1, 0.97, 8.1, null], "900 K": [0.12, 0.88, 7.6, null]}, "conductivity_over_relaxation_time_by_axis_1e18_per_ohm_m_s": {"a": {"300 K": [0.05, 0.47, 4.0, null], "600 K": [0.045, 0.44, 3.9, null], "900 K": [0.068, 0.42, 3.9, null]}, "c": {"300 K": [0.25, 2.3, 17, null], "600 K": [0.21, 2.0, 16, null], "900 K": [0.23, 1.8, 15, null]}}, "undoped_seebeck_coefficient_microvolt_per_K": {"300 K": null, "600 K": -70, "900 K": -79}, "undoped_seebeck_coefficient_with_scattering_by_density_of_states_microvolt_per_K": {"300 K": 538, "600 K": 213, "900 K": 113}, "undoped_seebeck_coefficient_by_axis_microvolt_per_K": {"a": {"300 K": -586, "600 K": -376, "900 K": -296}, "c": {"300 K": 499, "600 K": 239, "900 K": 154}}, "undoped_conductivity_over_relaxation_time_1e18_per_ohm_m_s": {"300 K": 2.2e-06, "600 K": 0.0051, "900 K": 0.087}, "undoped_conductivity_over_relaxation_time_by_axis_1e18_per_ohm_m_s": {"a": {"300 K": 1.6e-06, "600 K": 0.0038, "900 K": 0.068}, "c": {"300 K": 3.4e-06, "600 K": 0.0076, "900 K": 0.13}}, "undoped_carriers_of_each_sign_per_cm3": {"300 K": 9600000000000.0, "600 K": 2.4e+16, "900 K": 4.5e+17}, "fermi_level_below_the_valence_band_top_eV": {"300 K": [-0.03, 0.04, 0.21, null], "600 K": [-0.13, 0.0, 0.2, null], "900 K": [-0.24, -0.07, 0.17, null]}, "conductivity_mass_in_electron_masses": {"300 K": [0.24, 0.26, 0.34, null], "600 K": [0.28, 0.29, 0.35, null], "900 K": [0.32, 0.32, 0.37, null]}, "seebeck_mass_in_electron_masses": {"300 K": [0.3, 0.31, 0.36, null], "600 K": [0.33, 0.33, 0.37, null], "900 K": [0.35, 0.35, 0.38, null]}, "highest_power_factor_over_relaxation_time_1e10_W_per_m_K2_s": {"300 K": 2.8, "600 K": 7.9, "900 K": 14}, "doping_at_that_power_factor_per_cm3": {"300 K": 2e+19, "600 K": 5e+19, "900 K": 1e+20}, "seebeck_coefficient_at_that_power_factor_microvolt_per_K": {"300 K": 128, "600 K": 132, "900 K": 136}, "gap_of_these_bands_eV": 0.69}, "ground_state": {"method": "r²SCAN+rVV10", "program": "dft", "energy_above_hull_meV_per_atom": 6, "magnetic_order": "none"}, "notes_on_the_results": {"notes": ["The bands are r²SCAN's, corrected by a fit to HSE06's own levels at 58 k-points. Near the edges the fit misses a point that is left out of it by about 1 meV, on average.", "The bands have a gap of 0.69 eV, against a gap of 0.35 eV in r²SCAN with spin–orbit coupling.", "Within 0.3 eV of their top, the valence bands have maxima at the zone-boundary point k = (0, 0, 1.5) (one valley). Here k is in the reciprocal axes of the conventional cell. Valleys with a barrier of under 15 meV between them count as one. Where two bands cross, the interpolation can make the crossing look like a valley.", "The sums count the calculated bands' states within 1.2 eV of the band edges, with BoltzTraP2's limit on the Fermi function's argument (fd._FD_XMAX) set to 60. For the second set, our script finds the mean squared velocity at each energy in bins of 0.005 meV, on up to eight randomly shifted k-meshes.", "BoltzTraP2 interpolated the bands from 852 k-points that symmetry leaves distinct, and misses further points near the edges by about 1 meV. The crystal's lattice planes lie up to 8.4 Å apart, so each k-point near a band edge was put on a line of 16 across the zone, at right angles to those planes. As a check, the sums were repeated with lines of half as many, and with a Fourier series that is smoother from one line to the next, each time with other random shifts. That changes the given tables of Seebeck coefficients and conductivities by 3% or less, with a coefficient's size taken as at least 86 μV/K and at most 500. Any that it changes by over 5%, or doesn't give, is null, as is an axis's coefficient wherever its conductivity is. So is any mass or power factor that rests on one, or itself changes by over 10%, or whose best doping isn't settled.", "The undoped crystal's own electrons and holes change the coefficient by 10 μV/K or more up to 10¹⁸ per cm³ at 900 K, and the second set's often at heavier doping and lower temperature too. Those values hang on the gap, and on giving electrons and holes the same relaxation time.", "The undoped values hang on the gap, and the coefficient above all on the assumption that electrons and holes have the same relaxation time. At 600 and 900 K the two sets disagree even in its sign, so the bands alone don't settle it. At 300 and 600 K they hold only for a perfect crystal, since a real one's defects can outnumber so few carriers.", "A Seebeck coefficient is also null where the Fermi level would lie over 0.5 eV beyond the gap, which wasn't calculated.", "The remaining notes are on the crystal's structure and ground state.", "The crystal lies 6 meV per atom above another structure of this formula, a measured one (COD 2107252) in space group C2/m.", "In r²SCAN+rVV10, a gap as narrow as this crystal's is often half the real one, or less."]}, "run_times": {"this_property": ["r²SCAN single point, 2 runs (4 atoms): 5 s (100 k-points) and 6 s (392 k-points) on 4 vCPUs (AMD EPYC).", "r²SCAN single point with band energies, 2 runs (4 atoms, 242 k-points): 6 s (bands at 34 k-points) and 23 s (bands at 150 k-points) on 4 vCPUs (AMD EPYC).", "r²SCAN+SOC single point with band energies, 2 runs (4 atoms, 196 k-points): 7 s (bands at 10 k-points) and 11 s (bands at 48 k-points) on 4 vCPUs (AMD EPYC).", "r²SCAN+SOC single point with band energies, 2 runs (4 atoms, 196 k-points): 7 s (bands at 69 k-points) and 7 s (bands at 72 k-points) on 16 vCPUs.", "Gaussian-process model of a hybrid's correction to the bands, 3 runs: 1 to 2 s each on 4 vCPUs (Intel Xeon), summing to 4 s.", "HSE06+SOC single point with band energies, 2 runs (4 atoms, 50 k-points, light settings): 42 s (bands at 20 k-points) and 50 s (bands at 28 k-points) on 16 vCPUs (AMD EPYC).", "r²SCAN+SOC single point with band energies, 4 runs (4 atoms, 196 k-points): from 35 s to 48 s (both of those: bands at 176 k-points) on 16 vCPUs (Intel Xeon), summing to 2.7 min.", "BoltzTraP2, band interpolation and Boltzmann transport, 3 runs (4 atoms, 4 bands): from 8 s (444 irreducible k-points) to 12 s (852 irreducible k-points) on 4 vCPUs (AMD EPYC), summing to 29 s.", "BoltzTraP2, band interpolation and search for valleys (4 atoms, 4 bands, 153 irreducible k-points): 3 s on 4 vCPUs (AMD EPYC).", "Together these used 77 vCPU-minutes."]}}